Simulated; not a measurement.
{"material": "amorphous Al₈₄Si₁₆ oxide", "family": "amorphous high-κ oxides", "design": {"base": "Al", "second": "Si", "second_percent": 16, "third": null, "third_percent": 0, "fourth": null, "fourth_percent": 0, "nitrogen": 0}, "nominal_atomic_percent": {"Al": 32.56, "O": 61.24, "Si": 6.2}, "method": "One cell of this glass, which learned potentials quenched from the melt and DFT then relaxed. One cell's values scatter about the glass's. Springs kept the hot anions from pairing. So fast a quench leaves more disorder than a real glass has, and the composition may really crystallise or unmix. VASP then calculated the cells in r²SCAN+rVV10 at one k-point, without spin. A learned potential proposes how the ions follow a strain or a field, and directions in which it slides are pinned. That can leave one cell's modulus a fifth too high. The moduli are Voigt's averages, an upper bound. Neighbours are counted within 1.32 times the cation's usual distance to its three nearest anions, and their means are over the cations. The mean bond length averages each kind of bond's median. The formation energy is from the elements' crystals and molecules, with no correction. The electrons' responses are plain r²SCAN's. The spectrum is of independent electrons on a finer mesh, with the empty bands raised by HSE06's shift. Tauc's line is fitted where α is 30,000 to 200,000 per cm, and no gap is given where it ends well below the cells' lowest transitions. The index is at 633 nm, from ε∞ in a finite field, with that spectrum's dispersion.", "check_against_measurements": {"summary": "Against measurements on dense films and bulk glasses of oxides and oxynitrides, this method's mean error, and its root-mean-square error in a change, were: density 1% low and 5% (45 cases); Young's modulus 18% low and 21% (29 cases); index 1% high and 3% (34 cases); dielectric constant κ 3% low and 37% (76 cases); Tauc gap 13% low and 23% (31 cases, and 1 with no value). Over amorphous materials of all sorts, they were 1% high and 2% for 50 bond lengths, and 1% high and 13% for 53 coordination numbers. No formation energy or thermal conductivity was compared.", "properties": {"density": {"bar": "met", "least_change_taken_as_resolved": "12%"}, "Young's modulus": {"bar": "missed, with an error in a change of 21% (23% among films), against a bar of 11% and 64% for predicting no change", "least_change_taken_as_resolved": "26%"}, "refractive index": {"bar": "missed, with an error in a change of 4.1% among films, against a bar of 3.5% and 19% for predicting no change", "least_change_taken_as_resolved": "7%"}, "dielectric constant κ": {"bar": "missed, with an error in a change of 37% (45% among films), against a bar of 15% and 90% for predicting no change", "least_change_taken_as_resolved": "57%"}, "Tauc gap": {"bar": "missed, with an error in a change of 23%, against a bar of 9% and 39% for predicting no change", "least_change_taken_as_resolved": "26%"}, "mean bond length": {"bar": "missed, with an error in a change of 2.7% among films, against a bar of 2% and 22% for predicting no change", "least_change_taken_as_resolved": "4%"}, "mean coordination number": {"bar": "missed, with an error in a change of 13% (15% among films), against a bar of 10% and 69% for predicting no change", "least_change_taken_as_resolved": "17%"}}}, "atoms_in_the_cell": {"Al": 32, "O": 60, "Si": 6}, "density_g_per_cm3": 2.922, "youngs_modulus_gpa": 128.726, "mean_coordination": 4.447, "mean_bond_length_angstrom": 1.783, "formation_energy_ev_per_atom": -3.153, "bulk_modulus_gpa": 107.588, "shear_modulus_gpa": 49.487, "failures": [], "structure_from_the_learned_potential": {"cubic_cell_side_angstrom": 10.425, "positions_angstrom": {"Al": [[4.673, 7.633, 5.794], [9.913, 1.426, 6.548], [1.564, 6.819, 2.369], [2.576, 4.184, 1.207], [10.126, 8.632, 0.388], [8.219, 2.261, 0.86], [6.48, 0.933, 3.021], [2.856, 5.021, 8.482], [5.853, 3.829, 1.966], [3.568, 1.715, 1.811], [5.114, 4.217, 9.288], [7.817, 8.852, 2.454], [6.022, 5.215, 7.023], [1.951, 9.986, 3.421], [2.306, 0.154, 0.115], [3.975, 1.584, 4.679], [5.274, 1.169, 7.695], [9.987, 4.649, 1.784], [9.606, 4.056, 4.796], [1.172, 6.543, 9.929], [0.442, 2.003, 2.493], [1.91, 3.281, 6.064], [9.692, 6.925, 4.225], [10.254, 1.168, 9.913], [6.776, 5.933, 4.259], [3.113, 2.157, 8.976], [3.458, 10.124, 6.455], [2.184, 7.425, 5.11], [0.254, 5.903, 6.859], [9.33, 10.197, 4.156], [7.802, 1.298, 8.783], [3.79, 4.784, 3.836]], "O": [[3.277, 3.277, 4.812], [8.539, 5.55, 4.53], [4.469, 5.322, 7.883], [10.098, 3.466, 3.228], [4.291, 7.723, 1.548], [2.62, 0.116, 1.945], [3.729, 1.362, 0.123], [1.077, 7.622, 0.931], [6.09, 9.587, 2.327], [1.794, 8.178, 3.542], [2.697, 5.468, 2.551], [2.768, 0.231, 4.829], [3.491, 0.619, 7.949], [8.621, 8.343, 1.067], [0.376, 0.434, 3.353], [9.243, 0.057, 5.802], [6.07, 6.506, 5.793], [1.312, 5.839, 8.237], [6.68, 7.314, 3.035], [6.819, 1.823, 4.51], [1.978, 2.658, 2.026], [8.502, 5.942, 9.899], [4.688, 1.297, 3.137], [3.017, 9.114, 9.962], [5.62, 4.868, 3.431], [7.633, 8.126, 8.417], [9.525, 1.373, 8.248], [9.995, 2.273, 0.998], [0.005, 6.09, 2.862], [3.328, 4.065, 9.96], [9.067, 6.204, 7.351], [10.18, 7.668, 9.264], [5.363, 7.977, 9.605], [0.583, 4.522, 5.797], [6.47, 4.002, 5.878], [6.735, 4.867, 8.569], [5.331, 8.722, 7.061], [8.849, 2.859, 5.829], [6.326, 0.014, 8.692], [8.411, 0.732, 10.351], [4.589, 8.352, 4.169], [3.019, 6.569, 9.883], [2.513, 3.461, 7.669], [6.754, 2.296, 1.851], [1.522, 1.567, 9.547], [4.846, 0.851, 5.986], [0.937, 4.991, 0.619], [3.012, 8.399, 6.281], [8.341, 4.3, 1.236], [0.504, 7.068, 5.535], [4.916, 2.635, 8.587], [6.031, 4.628, 0.382], [7.823, 3.004, 9.679], [8.144, 0.192, 2.943], [4.144, 3.509, 1.969], [9.023, 8.453, 3.837], [0.994, 1.876, 5.913], [0.502, 10.128, 0.231], [3.406, 6.13, 5.067], [6.992, 1.797, 7.236]], "Si": [[5.284, 8.23, 2.742], [7.579, 4.611, 10.063], [6.157, 8.815, 8.456], [3.916, 7.887, 10.344], [8.756, 7.012, 8.709], [7.208, 2.572, 5.829]]}}, "structure_relaxed_by_dft": {"cubic_cell_side_angstrom": 10.421, "positions_angstrom": {"Al": [[4.683, 7.649, 5.8], [9.905, 1.412, 6.55], [1.569, 6.822, 2.371], [2.582, 4.184, 1.207], [10.131, 8.629, 0.384], [8.215, 2.268, 0.86], [6.475, 0.929, 3.009], [2.858, 5.031, 8.482], [5.85, 3.835, 1.971], [3.564, 1.716, 1.803], [5.113, 4.217, 9.283], [7.816, 8.847, 2.447], [6.019, 5.219, 7.019], [1.949, 9.982, 3.405], [2.307, 0.163, 0.096], [3.991, 1.586, 4.67], [5.258, 1.153, 7.704], [9.992, 4.647, 1.784], [9.594, 4.048, 4.794], [1.168, 6.534, 9.927], [0.439, 2.0, 2.491], [1.91, 3.277, 6.059], [9.69, 6.915, 4.223], [10.248, 1.173, 9.905], [6.776, 5.942, 4.251], [3.108, 2.18, 8.973], [3.404, 10.153, 6.444], [2.185, 7.429, 5.118], [0.253, 5.891, 6.856], [9.328, 10.182, 4.159], [7.788, 1.297, 8.79], [3.788, 4.791, 3.842]], "O": [[3.279, 3.276, 4.807], [8.531, 5.539, 4.52], [4.471, 5.328, 7.882], [10.084, 3.459, 3.226], [4.278, 7.719, 1.553], [2.604, 0.123, 1.927], [3.73, 1.37, 0.113], [1.077, 7.617, 0.933], [6.088, 9.587, 2.306], [1.795, 8.18, 3.546], [2.7, 5.469, 2.55], [2.764, 0.244, 4.804], [3.465, 0.628, 7.953], [8.624, 8.338, 1.061], [0.371, 0.434, 3.355], [9.249, 0.029, 5.812], [6.068, 6.502, 5.783], [1.308, 5.832, 8.235], [6.682, 7.315, 3.025], [6.788, 1.811, 4.512], [1.976, 2.661, 2.031], [8.519, 5.936, 9.89], [4.686, 1.284, 3.122], [3.02, 9.113, 9.958], [5.617, 4.871, 3.436], [7.649, 8.141, 8.44], [9.514, 1.361, 8.247], [9.992, 2.271, 0.997], [0.014, 6.082, 2.864], [3.327, 4.059, 9.953], [9.061, 6.204, 7.34], [10.188, 7.666, 9.258], [5.372, 7.964, 9.62], [0.579, 4.509, 5.789], [6.472, 3.993, 5.889], [6.736, 4.877, 8.567], [5.359, 8.7, 7.073], [8.845, 2.83, 5.812], [6.315, 0.015, 8.712], [8.403, 0.735, 10.358], [4.604, 8.363, 4.174], [3.018, 6.559, 9.878], [2.52, 3.472, 7.659], [6.754, 2.303, 1.857], [1.516, 1.59, 9.548], [4.825, 0.847, 5.996], [0.939, 4.986, 0.62], [3.015, 8.418, 6.278], [8.343, 4.295, 1.232], [0.505, 7.058, 5.533], [4.92, 2.633, 8.582], [6.031, 4.626, 0.383], [7.819, 3.003, 9.67], [8.136, 0.189, 2.955], [4.146, 3.509, 1.969], [9.024, 8.444, 3.826], [1.001, 1.862, 5.938], [0.504, 10.125, 0.211], [3.407, 6.137, 5.069], [6.984, 1.772, 7.232]], "Si": [[5.281, 8.233, 2.737], [7.582, 4.614, 10.056], [6.162, 8.808, 8.472], [3.914, 7.879, 10.342], [8.764, 7.016, 8.702], [7.198, 2.558, 5.831]]}}, "run_times": ["melt and quench on the learned potential PET-MAD-S 1.6, 6 runs (98 atoms): 2,680 to 3,537 s each on 4 vCPUs (Intel Xeon).", "r²SCAN+rVV10 relaxation in VASP, 6 runs (98 atoms): 177 to 312 s each on 16 vCPUs (AMD EPYC, Intel Xeon).", "r²SCAN response to a field in VASP, 4 runs (98 atoms): 409 to 612 s each on 16 vCPUs (AMD EPYC, Intel Xeon).", "r²SCAN+rVV10 force constants in VASP, 4 runs (98 atoms): 365 to 500 s each on 16 vCPUs (AMD EPYC, Intel Xeon).", "r²SCAN+rVV10 elastic constants in VASP, 6 runs (98 atoms): 438 to 935 s each on 16 vCPUs (AMD EPYC, Intel Xeon).", "HSE06 levels in VASP, 4 runs (98 atoms): 93 to 107 s each on 16 vCPUs (AMD EPYC).", "r²SCAN optical spectrum in VASP, 4 runs (98 atoms): 252 to 615 s each on 16 vCPUs (AMD EPYC, Intel Xeon)."]}